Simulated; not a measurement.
{"film": "amorphous In–Ga–Zn oxide (In:Ga:Zn = 5:1:3)", "defect": "an added H₂ molecule", "series": "H₂ molecules in amorphous In–Ga–Zn oxide (In:Ga:Zn = 5:1:3), from site to site", "method": "Plane-wave PAW DFT in our DFT code, at the one k-point (¼, ¼, ¼) and at the film's own fixed lattice. r²SCAN found the structures, with the middle of a smooth cutoff at 330 eV in the searches and then at 540 eV. HSE06, DD-PBE0 and HISS are single points at those structures, at 510 eV. DD-PBE0 has 1/ε∞ = 0.255 of exact exchange, by the film's calculated ε∞, and HISS is a double range-separated hybrid. An even number of electrons was relaxed without spin, and then tested for a lower magnetic state in r²SCAN, but in the hybrids only at saddles with a narrow gap. \"HSE06, relaxed\" is no single point, but has each structure converged again in HSE06. At each charge DFT relaxed starting structures about the site, and for a full shell that stayed there a learned potential proposed more. The lowest form at the site was taken, which needn't be the lowest in the cell. Where hops were searched, it then settled, step by step, into any lower minimum that it reaches with its electrons kept, either over less than 0.2 eV or, if that minimum is no hop away, by a way no higher than its lowest hop. Values are for the settled form unless they say otherwise. Only intact H₂ was searched, and a split pair may lie lower. Its turning is treated as a harmonic vibration, which is crude in a wide void. A formation energy has the Fermi level at the conduction edge, counts O from ½O₂ and H from ½H₂ at rest, and has Kumagai and Oba's correction for a charge's images. A level (q/q′) is the Fermi level at which those charges tie. Levels are counted from the same method's conduction edge in the perfect cell, with its atoms at rest, so a negative one is in the gap and a positive one in the band. That edge is at Γ, from a 2×2×2 mesh. Electrons that spread over more than a quarter of the atoms are the band's, and give no value. Atoms' shares and charges, lengths and harmonic wavenumbers are r²SCAN's. A free energy adds the ideal gas and three modes for each atom that comes or goes, and no other change in the film's vibrations or edges. To see whether the glass itself had relaxed, each full shell's form was undone, with any missing O put back in the best of up to 25 holes. A form one hop away wasn't, and may include such a gain. It's the end of one of the lowest few hops, and others may end lower. In, Ga and Zn count as bonded to O within 2.65, 2.35 and 2.5 Å, and to H within 2.45, 2.2 and 2.25. A bond to O is broken or made if it passes that by 0.15 Å on both sides. Coordinates are in Å from the O, the vacant site, the H or the middle of two H.", "film's_making": "The film is modelled by 6 cubic, periodic and stoichiometric cells of 168 atoms, with no surface and no hydrogen of their own. A learned potential cooled each from a melt, at 10 K/ps from 1,900 to 700 K, at no pressure. 2 more of this film's cells were dropped for beginning to crystallise. r²SCAN relaxed the cells to zero pressure, though a cube keeps a shear stress of about 1 GPa, and aged them: it put a vacancy (neutral, and +2) or a proton at each O, or a hydride beside each metal atom, relaxed, undid that and relaxed again, and kept any form that was over 0.04 eV lower with no O–O or metal–metal bond. A wider search can still find lower ones. A sputtered or ALD film isn't made so, and its structure may differ.", "known_errors": "At 34 sites r²SCAN's search was repeated with twice the effort and another seed. Of their 60 forms, 49 kept their energy within 0.05 eV. Seven came out lower, by up to 0.4 eV (about 30% of r²SCAN's gap), and four higher, by up to 0.75. Forms in five compositions were relaxed again in cells eight times as large, in r²SCAN at the lower cutoff and with no new search. Some bare vacancies then gave their electrons to the band, and fell by 0.4 to 1.5 eV (30% of r²SCAN's gap or more), so the small cell can hold forms that a film wouldn't. They were all three neutral ones whose filled level lay within 0.3 eV of the conduction edge, three of 13 from there to 0.7, and seven of nine at +1 within 0.6, but none of 13 deeper forms. With electrons kept at the defect, 39 levels moved by 0.05 eV (root mean square; 4% of that gap), and 81 formation energies by 0.06, but 20 others, in which more than five atoms move over 0.5 Å, by 0.18 (15%). At the same structures, 16 r²SCAN levels differed in VASP by 0.04 eV, and 40 formation energies by 0.07 (root mean squares; 3 and 5% of the gap). From each method's conduction edge, 29 levels lay on average 0.57 eV higher in r²SCAN than in the RPA with G₀W₀'s edge, and 0.40 higher in HSE06 (19 and 14% of G₀W₀'s gap). DD-PBE0's and HISS's differed from the RPA's by 2 and 5% of it (root mean squares), though their gaps are 17% wider.", "lab_check": "We found no measured energy of H₂ in such a film, so that is unchecked. In crystalline ZnO, r²SCAN's harmonic H–H stretch was 1.4% under the one that measured lines imply.", "cell": {"atoms": "In40 Ga8 Zn24 O96", "side_Å": 12.96, "film's_density_g/cm³": 6.31}, "site": "cell 3, site 89, an O that was chosen beside its cell's widest void", "cell's_gap_eV": {"r²SCAN": 0.97, "HSE06": 2.04, "DD-PBE0": 2.78, "HISS": 2.94, "HSE06, relaxed": 2.08}, "charges": [{"charge": "0", "starting_structures": "33, of which 8 went to another place or bonding", "hydrogen_is": "H₂", "hydrogen": [{"nearest_O_Å": 2.097, "other_H_Å": 0.75, "Bader_charge_e": 0.05}, {"nearest_O_Å": 2.093, "other_H_Å": 0.75, "Bader_charge_e": -0.09}], "from_the_chosen_site_Å": 2.27, "film's_change": {"furthest_move": "O by 0.17 Å"}, "atoms_within_3.5_Å_xyz": "H 0.37 0.07 -0.02; H -0.37 -0.07 0.02; O 1.93 0.88 -1.16; O -2.39 0.48 0.15; O 1.70 -1.87 -0.09; Zn 0.77 -2.05 1.67; In -1.65 0.40 2.21; Ga 0.73 0.96 -2.57; Zn -2.46 -0.96 -1.05; In -1.27 2.52 -0.46; O 0.97 0.48 2.67; O -0.95 2.33 1.56; O -1.17 -1.66 2.32; In 0.87 -2.39 -1.87; O -1.27 -2.37 -1.70; Ga 3.09 -0.57 -0.76; O 0.35 -0.74 -3.14; O -0.76 2.09 -2.39; In 1.11 2.50 2.10", "H's_wavenumbers_cm⁻¹": [4226, 702, 575, 479, 351, 304], "formation_energy_eV": {"r²SCAN": 0.38, "HSE06": 0.47, "DD-PBE0": 0.46, "HISS": 0.4, "HSE06, relaxed": 0.48}, "to_add_for_a_free_energy_eV": {"for its H, against 0.05 bar of H₂": {"100 °C": 0.62, "250 °C": 0.83, "400 °C": 1.04}}}], "note_on_the_runs": "A run of rough relaxations has up to four, with the time of all and the steps of the longest.", "run_times": ["rough r²SCAN relaxations of a search, in our DFT code, 11 runs (168 to 170 atoms): 79 to 570 s each on 8 vCPUs (AMD EPYC).", "relaxations with a learned potential, and not DFT (170 atoms): 8 s on one shared H100.", "r²SCAN relaxation and single point, in our DFT code, 2 runs (168 to 170 atoms): 179 to 267 s each on 8 vCPUs (AMD EPYC).", "single points in HSE06, DD-PBE0, HISS, with the search for lower states, in our DFT code, 2 runs (168 to 170 atoms): 37 to 52 s each on one H200.", "HSE06 relaxation and single point, in our DFT code, 2 runs (168 to 170 atoms): 21 s each on one H200.", "r²SCAN force constants by finite differences, in our DFT code (170 atoms): 299 s on 8 vCPUs (AMD EPYC).", "the molecule H₂ in each method, in our DFT code (2 atoms): 44 s on one H200.", "single points in r²SCAN, HSE06, DD-PBE0, HISS, with the search for lower states, in our DFT code (168 atoms): 120 s on one H200.", "single points in HSE06, with the search for lower states, in our DFT code (168 atoms): 35 s on one H200."]}